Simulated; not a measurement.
{"formula": "La3Al2VO9", "space_group": "C2/m", "property": "refractive index and optical absorption", "method": {"name": "r²SCAN+U by independent particles, moved to HSE06's gap, without excitons, local fields, phonons or spin–orbit coupling", "program": "dft", "known_error": "We have no test on magnets, and in our tests on 54 other crystals with direct gaps over 1.2 eV, it missed the refractive index measured below the gap by 3% on average."}, "notes": ["The onsets share the error of HSE06's gap. In our tests on seven magnetic oxides of Ti or V, HSE06's gap was 0.9 to 2.2 eV wider than the measured one.", "The remaining notes are on the crystal's structure and ground state.", "In our tests on oxides, the gap in r²SCAN with a U missed measured ones by 0.5 eV on average, and was about as often too wide as too narrow.", "r²SCAN+U can choose the wrong magnetic order, or give one to a crystal that really has none.", "With a U, an order of the d orbitals can distort a crystal far more than it really does."], "caution": "Some of these results are doubtful; see the notes after them.", "values": {"refractive_index_at_long_wavelengths": 2.08, "electronic_permittivity": 4.34, "refractive_index_at_589_nm": 2.13, "refractive_index_at_589_nm_by_polarisation": {"at 37° from a": 2.1, "along b": 2.14, "at 38° from c": 2.14}, "birefringence_at_long_wavelengths": 0.035, "birefringence_at_589_nm": 0.038, "abbe_number": null, "onset_of_direct_absorption_at_1_per_μm_eV": 3.72, "onset_above_band_gap_eV": 1.03, "onset_of_direct_absorption_at_10_per_μm_eV": 4.25, "direct_absorption_at_589_nm_per_μm": 0, "efficiency_of_an_ideal_solar_cell_0.5_μm_thick_by_direct_absorption_percent": 0.9}, "structure": {"cell": {"a": 9.41, "b": 5.389, "c": 6.648, "beta": 90.85}, "sites": [["La", "2a", 0, 0, 0], ["La", "4i", 0.3326, 0, 0.6675], ["Al", "4i", 0.3343, 0, 0.1617], ["V", "2c", 0, 0, 0.5], ["O", "2b", 0, 0.5, 0], ["O", "4e", 0.25, 0.25, 0], ["O", "4i", 0.1765, 0, 0.3308], ["O", "8j", 0.0805, 0.2552, 0.6753]], "relaxed_in": "r²SCAN+U (U = 1 eV on V)", "starting_structure": "a calculated one from the Alexandria database"}, "ground_state": {"method": "r²SCAN+U", "program": "dft", "energy_above_hull_meV_per_atom": 24, "magnetic_order": "antiferromagnetic"}, "notes_on_the_results": {"notes": ["Every transition is moved up by 1.48 eV, which makes the least direct gap 2.75 eV, as in HSE06. The band gap in HSE06 is 2.69 eV, and without phonons nothing is absorbed between the two.", "The transition across r²SCAN+U's least direct gap is forbidden or nearly so: its Kane energy 2|p|²/m is under 0.01 eV. No transition at that point up to 3.0 eV higher has a mean Kane energy of 1 eV.", "Direct absorption that is under 1 per μm, but can still matter in a thick piece, begins at the least direct gap of 2.75 eV.", "Some polarisation reaches 1 per μm at 3.62 eV, and at 3.80 eV all of them do, a spread of 0.18 eV. The first polarisation lies at 42° from c and the last at 32° from a, 79° apart.", "Up to 10 eV, the mean ε₂, smoothed, has peaks of 1.0 at 4.4 eV, 5.4 at 7.3 eV and 7.2 at 9.3 eV.", "The mean index rises by 0.0327 from 656 to 486 nm, for an Abbe number of 34.4, which doesn't count, since the crystal absorbs at or near those wavelengths.", "Sunlight (AM1.5G) offers 4.1 mA/cm² above the band gap of 2.69 eV, of which a film 500 nm thick on a mirror, with no reflection at its front, absorbs 0.4 by direct transitions. With only the radiative loss of a perfect absorber with that gap, a film's efficiency would be 0.9%. That is as uncertain as the absorption near the edge.", "The shift exceeds the gap that it corrects, so the strength of the absorption near the edge is uncertain. Where that absorption is strong, the index is uncertain too, even at long wavelengths. In a magnet one shift for all transitions is crude, and those within an ion's own shell, which colour many such crystals, are missing. r²SCAN+U misplaces the f levels of La, so the transitions from or to them are unreliable.", "The remaining notes are on the crystal's structure and ground state.", "The crystal's relaxation began in space group P-3m1 with 15 atoms in the primitive cell, and didn't keep that symmetry."]}, "run_times": {"this_property": ["HSE06 single point with band energies (30 atoms, 30 k-points, bands at 4 k-points, spin-polarised): 1.8 min on 16 vCPUs (AMD EPYC).", "r²SCAN+U single point with independent-particle optics, 2 runs (30 atoms, 144 k-points, spin-polarised): 49 s (1 k-point for the optics, 119 empty bands) and 80 min (161 empty bands) on 16 vCPUs (AMD EPYC).", "Together these used 22 vCPU-hours."]}}